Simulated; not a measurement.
{"formula": "B2S3", "space_group": "Cc", "property": "refractive index and optical absorption", "method": {"name": "r²SCAN by independent particles, moved to HSE06's gap, without excitons, local fields, phonons or spin–orbit coupling", "program": "dft", "known_error": "In our tests on 54 crystals with direct gaps over 1.2 eV, it missed the refractive index measured below the gap by 3% on average, while Abbe numbers were about a quarter too high, and absorption near the edge was often only half the measured."}, "notes": ["The onsets share the error of HSE06's gap. In our tests on 150 semiconductors to which it gave 1 to 4 eV, HSE06 missed the measured gap by 0.3 eV on average, and was up to about 1 eV too narrow in ionic ones.", "Coordinates of k are in the reciprocal axes of the conventional cell.", "The remaining notes are on the crystal's structure and ground state.", "The gap in r²SCAN is typically 20 to 30% too narrow, by our tests."], "values": {"refractive_index_at_long_wavelengths": 2.56, "electronic_permittivity": 6.55, "refractive_index_at_589_nm": 2.67, "refractive_index_at_589_nm_by_polarisation": {"along a": 2.64, "perpendicular to the ab plane": 2.67, "along b": 2.69}, "birefringence_at_long_wavelengths": 0.038, "birefringence_at_589_nm": 0.053, "abbe_number": 19, "onset_of_direct_absorption_at_1_per_μm_eV": 3.33, "onset_above_band_gap_eV": 0.31, "onset_of_direct_absorption_at_10_per_μm_eV": 4.06, "direct_absorption_at_589_nm_per_μm": 0, "efficiency_of_an_ideal_solar_cell_0.5_μm_thick_by_direct_absorption_percent": 1.8}, "structure": {"cell": {"a": 9.799, "b": 5.571, "c": 6.067, "beta": 120.64}, "sites": [["B", "4a", 0, 0.0605, 0], ["B", "4a", 0.1638, 0.4063, 0.4905], ["S", "4a", 0.0453, 0.4024, 0.1119], ["S", "4a", 0.1914, 0.1027, 0.6319], ["S", "4a", 0.3693, 0.431, 0.1253]], "relaxed_in": "r²SCAN", "starting_structure": "a calculated one from the Open Quantum Materials Database"}, "ground_state": {"method": "r²SCAN", "program": "dft", "energy_above_hull_meV_per_atom": 80, "magnetic_order": "none"}, "notes_on_the_results": {"notes": ["Every transition is moved up by 0.67 eV, which makes the least direct gap 3.30 eV, as in HSE06. The band gap in HSE06 is 3.02 eV, and without phonons nothing is absorbed between the two.", "The transition across r²SCAN's least direct gap, at a point near k = (0.11, 0.32, −0.01), is weak: its Kane energy 2|p|²/m is 0.24 eV, as a mean over polarisations. The first transition at that point whose mean Kane energy is 1 eV or more lies 2.49 eV higher.", "Some polarisation reaches 1 per μm at 3.30 eV, and at 3.62 eV all of them do, a spread of 0.32 eV. The first polarisation lies along b and the last at 6° from a, 90° apart.", "Up to 10 eV, the mean ε₂, smoothed by 0.1 eV, has a peak of 11 at 7.6 eV.", "Sunlight (AM1.5G) offers 1.7 mA/cm² above the band gap of 3.02 eV, of which a film 500 nm thick on a mirror, with no reflection at its front, absorbs 0.7 by direct transitions. With only the radiative loss of a perfect absorber with that gap, a film's efficiency would be 1.8%.", "The remaining notes are on the crystal's structure and ground state.", "The crystal lies 80 meV per atom above another structure of this formula, one from our own calculations in space group Cm, whose strongest bonds, judged by their lengths, form layers.", "Another structure of this formula, a measured one (COD 1510827) in space group P2_1/c, whose strongest bonds, judged by their lengths, form layers, lies 73 meV per atom below the crystal."]}, "run_times": {"this_property": ["HSE06 single point with band energies (10 atoms, 4×4×4 k-mesh, bands at 4 k-points): 12 s on 16 vCPUs (AMD EPYC).", "r²SCAN single point with independent-particle optics (10 atoms, 120 k-points, 60-point k-mesh for the optics, 55 bands, k·p interpolation between the k-points): 16 s on 4 vCPUs (AMD EPYC).", "r²SCAN single point with independent-particle optics (10 atoms, 120 k-points, 1 k-point for the optics, 17 empty bands): 10 s on 4 vCPUs (AMD EPYC).", "Together these used 4.9 vCPU-minutes."]}}